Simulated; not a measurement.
{"film": "amorphous In–Sn–Zn oxide (In:Sn:Zn = 4:1:1)", "defect": "one added H", "series": "Added H atoms in amorphous In–Sn–Zn oxide (In:Sn:Zn = 4:1:1), from site to site", "method": "Plane-wave PAW DFT in our DFT code, at the one k-point (¼, ¼, ¼) and at the film's own fixed lattice. r²SCAN found the structures, with the middle of a smooth cutoff at 330 eV in the searches and then at 540 eV. HSE06, DD-PBE0 and HISS are single points at those structures, at 510 eV. DD-PBE0 has 1/ε∞ = 0.248 of exact exchange, by the film's calculated ε∞, and HISS is a double range-separated hybrid. An even number of electrons was relaxed without spin, and then tested for a lower magnetic state in r²SCAN, but in the hybrids only at saddles with a narrow gap. \"HSE06, relaxed\" is no single point, but has each structure converged again in HSE06. At each charge DFT relaxed starting structures about the site, and for a full shell that stayed there a learned potential proposed more. The lowest form at the site was taken, which needn't be the lowest in the cell. Where hops were searched, it then settled, step by step, into any lower minimum that it reaches with its electrons kept, either over less than 0.2 eV or, if that minimum is no hop away, by a way no higher than its lowest hop. Values are for the settled form unless they say otherwise. H was searched throughout one sphere, of radius 3.5 Å about an O, so its forms lie at different places. At +1 it's a hydroxyl. At −1 it was searched as H⁻ on metal, and separately as a hydroxyl beside two electrons that metals trap within 4.2 Å of the H, and a level takes the lower of those in each method unless it says otherwise. That second search mostly began by drawing two metals together as the O between them made way, or by making room for a lone pair on any Sn, Sb or Ge. It had no learned potential, hops or settling, so how fast its form arises is unknown, and charge 0 wasn't started from it. A formation energy has the Fermi level at the conduction edge, counts O from ½O₂ and H from ½H₂ at rest, and has Kumagai and Oba's correction for a charge's images. A level (q/q′) is the Fermi level at which those charges tie. Levels are counted from the same method's conduction edge in the perfect cell, with its atoms at rest, so a negative one is in the gap and a positive one in the band. That edge is at Γ, from a 2×2×2 mesh. Electrons that spread over more than a quarter of the atoms are the band's, and give no value. Atoms' shares and charges, lengths and harmonic wavenumbers are r²SCAN's. A free energy adds the ideal gas and three modes for each atom that comes or goes, and no other change in the film's vibrations or edges. To see whether the glass itself had relaxed, each full shell's form was undone, with any missing O put back in the best of up to 25 holes. A form one hop away wasn't, and may include such a gain. It's the end of one of the lowest few hops, and others may end lower. A metal counts as bonded to O and to H within 2.65 and 2.45 Å for In, 2.6 and 2.35 Å for Sn and 2.5 and 2.25 Å for Zn. A bond to O is broken or made if it passes that by 0.15 Å on both sides. Coordinates are in Å from the O, the vacant site, the H or the middle of two H.", "film's_making": "The film is modelled by 6 cubic and periodic cells of 150 atoms, with no surface and no hydrogen of their own. They're fully oxidised (In at +3, Sn at +4, Zn at +2), so no cation dopes them, and they have no carriers. A learned potential cooled each from a melt, at 30 K/ps from 1,900 to 700 K, at no pressure. Its cations began mixed at random, and cells so small can't show whether they would separate. r²SCAN relaxed the cells to zero pressure, though a cube keeps a shear stress, mostly of 1 to 2 GPa, and aged them: it put a vacancy (neutral, and +2) or a proton at each O, or a hydride beside each metal atom, relaxed, undid that and relaxed again, and kept forms that were over 0.04 eV lower with no O–O or metal–metal bond. A wider search can still find lower ones. A sputtered or ALD film isn't made so, and its structure may differ.", "known_errors": "A random sample of defects was repeated, across some tens of amorphous oxides of In or Sn with various other cations. At the same structures, 34 r²SCAN levels differed in VASP by 0.03 eV, and 70 formation energies by 0.05 (root mean squares; 2 and 4% of the gap). From each method's conduction edge, 136 levels lay on average 0.53 eV higher in r²SCAN than in the RPA with G₀W₀'s edge, and 0.38 higher in HSE06 (20 and 14% of G₀W₀'s gap). DD-PBE0's and HISS's differed from the RPA's by 2 and 4% of it (root mean squares), though their gaps are 19 and 23% wider. None of those was a one-electron level, or that of a hydroxyl's own search. At 16 sites in ten oxides with other cations than In, Ga and Zn, about 50% more starts were added to r²SCAN's search for a hydroxyl at −1. Fourteen kept their energy within 0.05 eV. One came out 0.09 eV higher, and one 0.74 lower, which lowers its level by about a third of r²SCAN's gap. The following tests are of the same methods in amorphous In–Ga–Zn oxides. At 34 sites r²SCAN's search was repeated with twice the effort and another seed. Of their 60 forms, 49 kept their energy within 0.05 eV. Seven came out lower, by up to 0.4 eV (about 30% of r²SCAN's gap), and four higher, by up to 0.75. Forms in five compositions were relaxed again in cells eight times as large, in r²SCAN at the lower cutoff and with no new search. Some bare vacancies then gave their electrons to the band, and fell by 0.4 to 1.5 eV (30% of r²SCAN's gap or more), so the small cell can hold forms that a film wouldn't. They were all three neutral ones whose filled level lay within 0.3 eV of the conduction edge, three of 13 from there to 0.7, and seven of nine at +1 within 0.6, but none of 13 deeper forms. With electrons kept at the defect, 39 levels moved by 0.05 eV (root mean square; 4% of that gap), and 81 formation energies by 0.06, but 20 others, in which more than five atoms move over 0.5 Å, by 0.18 (15%). Those tests were made before the hydroxyl was searched at −1. With about twice the starts its energy stayed within 0.05 eV at 17 of 24 sites, fell at six, by up to 0.3 eV (about 25% of r²SCAN's gap), and rose at one, by 0.4. A site then also starts from the whole cell's other minima, which lowered about one in eight, by a median of 0.3 eV and up to 1.2. Others may be missed by as much. In cells eight times as large, 20 forms with two electrons trapped beside one H were relaxed again too. Five of the nine whose filled level lay over r²SCAN's conduction edge or within 0.3 eV of it gave them to the band, but none of 11 deeper ones. With their electrons kept, their levels moved by 0.05 eV (root mean square; 3% of r²SCAN's gap). With the hydroxyl, 13 r²SCAN levels differed in VASP by 0.02 eV (2% of the gap), and 11 lay on average 0.57 eV over the RPA's, HSE06's 0.36 over, DD-PBE0's 0.04 under and HISS's 0.06 over (19, 12, 1 and 2% of G₀W₀'s gap). The correction for images puts its whole charge at the H, which by a model of two point charges lowers its level by about 0.02 eV.", "lab_check": "Nothing that this method gives for defects in this film has been checked against measurements. Against six measured amorphous oxides with Sn or Mg, HSE06's gaps were on average 31% too narrow, and HISS's and DD-PBE0's 12 and 15% off (root mean squares). What follows is of the same method in oxides of In, Ga and Zn alone. We found no measured thermodynamic level or formation energy of this defect in an amorphous film, so those and their trends with composition are unchecked. r²SCAN and HSE06 make H a shallow donor in crystalline ZnO, In₂O₃ and β-Ga₂O₃, as H or muonium is observed to be, while DD-PBE0 and HISS put its (+1/−1) level 0.3 eV under β-Ga₂O₃'s conduction edge. In dense amorphous InGaZnO₄ each method makes the lowest H⁺ stabler than the lowest H⁻ up to the conduction edge, in all eight cells, and in HSE06 no neutral atom was stable at any of 58 sites, as measured carriers and muons imply. A hydroxyl beside two trapped electrons, which was searched after that check, is stabler than the cell's lowest H⁺ at the edge in one of them in DD-PBE0 and HISS, and in none in r²SCAN or HSE06. With no bar set, H⁻'s filled level there (at the 50 or so sites where it stood out from the valence band) was on average 27% shallower in HSE06 than a measured state that grows with H but may be OH's, and 3 to 6% deeper in HISS and DD-PBE0. Five of hydrogen's harmonic wavenumbers in crystalline ZnO and In₂O₃ were 5.3% from measured ones in r²SCAN (root mean square, with the stretches' anharmonicity taken out), which just misses our bar of 5%. HSE06's gap of amorphous InGaZnO₄ is 21% under measured ones, and DD-PBE0's and HISS's are 8 to 9% over.", "cell": {"atoms": "In40 Sn10 Zn10 O90", "side_Å": 12.47, "film's_density_g/cm³": 6.72}, "site": "cell 6, site 71, an O that was chosen at random, apart from its cell's others", "cell's_gap_eV": {"r²SCAN": 1.08, "HSE06": 2.05, "DD-PBE0": 2.72, "HISS": 2.98, "HSE06, relaxed": 2.11}, "calculated_static_permittivity_in_the_correction": 15.4, "charges": [{"charge": "+1", "starting_structures": "58, of which 16 went to another place or bonding", "hydrogen_is": "a hydroxyl", "hydrogen": [{"nearest_O_Å": 0.972, "next_O_Å": 2.05, "between_those_O_Å": 2.89, "nearest_O's_metals": "In at 2.23 Å (6 O), In at 2.25 Å (6 O), In at 2.29 Å (7 O)", "Bader_charge_e": 0.59}], "from_the_chosen_site_Å": 3.57, "film's_change": {"furthest_move": "Zn by 0.44 Å", "bonds_broken": "1 Zn–O"}, "atoms_within_3.5_Å_xyz": "H 0.00 0.00 0.00; O 0.56 0.31 -0.73; O -1.89 -0.66 0.46; Zn -1.59 1.51 0.59; O 0.12 1.86 1.52; O 0.21 -2.52 -0.40; In 0.30 -1.32 -2.26; O 0.65 -1.24 2.24; In 2.73 0.05 -0.31; Sn -0.90 -2.26 1.36; In 0.87 2.57 -0.92; Sn 0.98 0.64 2.97; O -2.72 1.44 -1.08; O 2.76 0.44 1.82; O 2.42 -0.90 -2.25", "H's_wavenumbers_cm⁻¹": [3598, 932, 660], "formation_energy_eV": {"r²SCAN": -1.04, "HSE06": -0.93, "DD-PBE0": -0.64, "HISS": -0.62, "HSE06, relaxed": -0.9}, "of_which_the_images'_correction_in_r²SCAN_eV": 0.1, "to_add_for_a_free_energy_eV": {"for its H, against 0.05 bar of H₂": {"100 °C": 0.44, "250 °C": 0.56}}}, {"charge": "0", "searched_without": "any start from the hydroxyl beside trapped electrons, which with one electron may be a form too, and the lowest", "starting_structures": "2, of which 2 gave electrons to the conduction band", "no_form": "r²SCAN found none here, and the hybrids weren't tried."}, {"charge": "−1", "searched_as": "H⁻ on metal", "starting_structures": "45, of which 5 went to another place or bonding and 13 gave electrons to the conduction band", "hydrogen_is": "H on metal", "hydrogen": [{"nearest_O_Å": 2.268, "its_metals": "In at 1.78 Å (4 O), In at 1.80 Å (4 O)", "Bader_charge_e": -0.4}], "from_the_chosen_site_Å": 4.7, "film's_change": {"furthest_move": "O by 0.77 Å", "move_over_0.5_Å": "1 O", "bonds_made": "1 Sn–O"}, "atoms_within_3.5_Å_xyz": "H 0.00 0.00 0.00; In -0.15 -1.77 -0.11; In -0.57 1.08 1.33; O 0.34 -0.19 -2.23; O -0.16 2.21 -0.51; O 2.02 -1.42 -0.53; O 1.51 0.84 1.92; O -0.60 -1.58 1.99; In 2.58 0.51 0.11; O -2.62 0.66 0.96; O -2.07 -1.92 -0.98; In 1.09 1.86 -2.46; In -2.10 2.27 -1.58", "H's_wavenumbers_cm⁻¹": [1891, 1086, 532], "highest_filled_Kohn–Sham_level_with_over_8%_on_H,_where_near_or_over_the_valence_edge_eV": {"r²SCAN": -0.75, "HSE06": -1.57, "DD-PBE0": -2.23, "HISS": -2.39, "HSE06, relaxed": -1.66}, "formation_energy_eV": {"r²SCAN": 1.77, "HSE06": 1.63, "DD-PBE0": 1.34, "HISS": 1.24, "HSE06, relaxed": 1.59}, "of_which_the_images'_correction_in_r²SCAN_eV": 0.09, "a_lower_form_one_hop_away": {"hop": "from H on metal to a hydroxyl", "barrier_in_r²SCAN_eV": 0.99, "formation_energy_eV": {"r²SCAN": 0.76, "HSE06": 0.58, "DD-PBE0": 0.29, "HISS": 0.34, "HSE06, relaxed": 0.53}}, "to_add_for_a_free_energy_eV": {"for its H, against 0.05 bar of H₂": {"100 °C": 0.33, "250 °C": 0.45}}}, {"charge": "−1", "searched_as": "a hydroxyl beside two trapped electrons", "starting_structures": "113, of which 93 gave electrons to the conduction band, 3 trapped their charge elsewhere in the film and 4 went to another place or bonding", "hydrogen_is": "a hydroxyl", "hydrogen": [{"nearest_O_Å": 0.97, "next_O_Å": 2.13, "between_those_O_Å": 2.85, "nearest_O's_metals": "Zn at 2.11 Å (4 O), In at 2.18 Å (6 O), In at 2.43 Å (5 O)", "Bader_charge_e": 0.53}], "trapped_electrons": {"of_the_highest_filled_level": "In with 5 O has 17% (and gains 0.50 e), In with 4 O has 12% (and gains 0.43 e)", "closest_of_those_metals": "In–In at 2.80 Å, against 3.28 in the perfect film"}, "from_the_chosen_site_Å": 2.23, "film's_change": {"furthest_move": "O by 0.87 Å", "move_over_0.5_Å": "1 O", "bonds_broken": "1 In–O", "bonds_made": "1 In–O and 1 Sn–O"}, "atoms_within_3.5_Å_xyz": "H 0.00 0.00 0.00; O 0.75 -0.43 0.44; O -1.17 1.66 0.63; Zn 0.97 -1.23 -1.49; In 0.78 1.41 1.60; O -0.98 -1.56 -1.55; In -2.30 -0.76 0.02; O 1.18 2.11 -0.83; In -0.61 -1.62 2.07; O 0.49 -0.11 3.15; Sn -0.58 3.08 -0.87; O 2.64 -0.42 -1.90; O 1.12 -3.13 -0.85", "H's_wavenumbers_cm⁻¹": [3623, 1034, 659], "trapped_electrons'_Kohn–Sham_level_eV": {"r²SCAN": 0.2, "HSE06": -0.23, "DD-PBE0": -0.84, "HISS": -0.63, "HSE06, relaxed": -0.46}, "formation_energy_eV": {"r²SCAN": 1.43, "HSE06": 1.22, "DD-PBE0": 0.94, "HISS": 1.01, "HSE06, relaxed": 1.15}, "of_which_the_images'_correction_in_r²SCAN_eV": 0.07, "to_add_for_a_free_energy_eV": {"for its H, against 0.05 bar of H₂": {"100 °C": 0.45}}, "relaxed_at_+1,_in_r²SCAN_at_the_lower_cutoff": {"over_the_form_given_at_+1_eV": 0.54, "film's_furthest_atom_from_its_first_place_Å": 1.25}}], "level_(+1/−1)_from_the_conduction_edge_eV": {"r²SCAN": 1.24, "HSE06": 1.08, "DD-PBE0": 0.79, "HISS": 0.81, "HSE06, relaxed": 1.03}, "that_level_with_each_form_at_−1_eV": {"searched as H⁻ on metal": {"r²SCAN": 1.41, "HSE06": 1.28, "DD-PBE0": 0.99, "HISS": 0.93, "HSE06, relaxed": 1.25}, "searched as a hydroxyl beside two trapped electrons": {"r²SCAN": 1.24, "HSE06": 1.08, "DD-PBE0": 0.79, "HISS": 0.81, "HSE06, relaxed": 1.03}}, "that_level_with_the_lower_forms_one_hop_away_eV": {"r²SCAN": 0.9, "HSE06": 0.75, "DD-PBE0": 0.46, "HISS": 0.48, "HSE06, relaxed": 0.72}, "stable_charge_at_the_conduction_edge,_before_any_hop": {"r²SCAN": "+1", "HSE06": "+1", "DD-PBE0": "+1", "HISS": "+1", "HSE06, relaxed": "+1"}, "those_methods_agree_on_it": true, "notes": ["At charge +1, it settled outside the places or the bonding that were searched, and the values are for where it went.", "In the first form at −1, it settled outside the places or the bonding that were searched, and the values are for where it went.", "In the second form at −1, in r²SCAN and HSE06, the highest filled level lies over the conduction edge or within 0.3 eV of it, so in a larger cell the band may take its electrons."], "note_on_the_runs": "A run of rough relaxations has up to four, with the time of all and the steps of the longest.", "run_times": ["rough r²SCAN relaxations of a search, in our DFT code, 66 runs (150 to 151 atoms): 69 to 2,483 s each on 4 vCPUs (AMD EPYC, AMD EPYC 9755, Intel Xeon).", "relaxations with a learned potential, and not DFT, 2 runs (151 atoms): 8 s each on one shared H100.", "r²SCAN relaxation and single point, in our DFT code, 4 runs (150 to 151 atoms): 193 to 626 s each on 8 vCPUs (AMD EPYC 9755, Intel Xeon).", "single points in HSE06, DD-PBE0, HISS, with the search for lower states, in our DFT code, 4 runs (150 to 151 atoms): 36 to 56 s each on one H100.", "HSE06 relaxation and single point, in our DFT code, 4 runs (150 to 151 atoms): 20 to 24 s each on one H100.", "r²SCAN force constants by finite differences, in our DFT code, 3 runs (151 atoms): 272 to 878 s each on 8 vCPUs (AMD EPYC, Intel Xeon).", "the molecule H₂ in each method, in our DFT code (2 atoms): 56 s on one H200.", "single points in r²SCAN, HSE06, DD-PBE0, HISS, with the search for lower states, in our DFT code (150 atoms): 2,553 s on 32 vCPUs (AMD EPYC).", "single points in HSE06, with the search for lower states, in our DFT code (150 atoms): 931 s on 32 vCPUs (AMD EPYC 9755)."]}